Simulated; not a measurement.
{"formula": "Ba3MgSb2O9", "space_group": "P6_3/mmc", "property": "Mössbauer parameters", "of": {"nucleus": "121Sb"}, "method": {"name": "r²SCAN", "program": "dft", "known_error": "In our tests its isomer shifts missed 16 measured ones by 0.5 mm/s on average, and its quadrupole couplings missed 83 measured ones of various elements, three of them Sb's, by 10% in the median."}, "notes": ["The parameters are for atoms at rest. Velocities are for the γ ray of 37.13 keV. The coupling is eQVzz, for the ground level's tabulated quadrupole moment Q of −543 mb (Stone, IAEA, INDC(NDS)-0833, 2021).", "The isomer shift is against InSb, from the density at the nucleus by a straight line that is fitted to the measured shifts of 16 sites. In our tests that line put InSb itself at +0.47 mm/s, and not at zero. How well it ranks similar crystals hasn't been tested.", "Spin–orbit coupling is left out, which can move the gradients at and beside Sb. In our tests it moved some heavy elements' by next to nothing, and Bi's in Bi₂Se₃ by over half.", "The remaining notes are on the crystal's structure and ground state.", "The gap in r²SCAN is typically 20 to 30% too narrow, by our tests."], "structure": {"cell": {"a": 5.859, "c": 14.459}, "sites": [["Ba", "2b", 0, 0, 0.25], ["Ba", "4f", "1/3", "2/3", 0.0891], ["Mg", "2a", 0, 0, 0], ["Sb", "4f", "1/3", "2/3", 0.6512], ["O", "6h", 0.5185, 0.037, 0.25], ["O", "12k", 0.1692, 0.3384, 0.5837]], "relaxed_in": "r²SCAN", "starting_structure": "a measured one from the Crystallography Open Database"}, "values": {"sites": {"Sb": {"isomer_shift_mm_per_s": 7.86, "quadrupole_coupling_mm_per_s": -0.94, "Vzz_1e21_V_per_m2": 2.13, "asymmetry": 0, "Vzz_axis": "along c"}}}, "ground_state": {"method": "r²SCAN", "program": "dft", "energy_above_hull_meV_per_atom": 0, "magnetic_order": "none"}, "notes_on_the_results": {"notes": ["By Löwdin's projections, Sb's valence shell holds 0.95 s and 1.83 p electrons, of which the p orbital along the axis of Vzz holds 0.61 electrons, and the two across it 0.61 each on average. These counts move charge from anions to cations, so they compare only between sites with like neighbours, and to about 0.03 electron. In our tests an imbalance of under 0.2 electron followed the gradient poorly. In a few test crystals an s electron was worth about −19 mm/s of shift, and a p electron +1."]}, "run_times": {"this_property": ["r²SCAN single point with electric field gradients (30 atoms, 147 k-points): 10 s on 16 vCPUs (Intel Xeon).", "r²SCAN single point (30 atoms, 147 k-points): 10 s on 16 vCPUs (AMD EPYC).", "Together these used 5.3 vCPU-minutes."]}}